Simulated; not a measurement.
{"formula": "Sr2Ga5Ge", "space_group": "Cmcm", "property": "optical response and colour of a metal", "method": {"name": "r²SCAN", "program": "dft", "known_error": "In our tests on 21 metals, its reflectance near 633 nm missed the measured one by 4 percentage points in the median, but by 19 to 28 in copper, TiN and AuAl₂, and in an earlier test by 38 in VN."}, "notes": ["The spectrum is that of independent particles, without local fields or spin–orbit coupling. The free electrons' damping isn't calculated, but taken as 0.1 eV. The transitions between bands are smeared by 0.1 eV, and their lifetimes, which would smooth peaks and dips, are left out.", "A reflectance is a flat surface's at normal incidence, and the colour is that of its mirror reflection in daylight. They and ε are means over polarisations. The film is free-standing and has that mean ε, and the sunlight is AM1.5G. The sphere is far smaller than the wavelength, and a value for a range is a mean over photon energy.", "The lowest plasmon is taken as the first energy at which ε₁ rises through zero with an ε₂ under 2, or under 5 if that zero is sharp. The strongest peak of energy loss can lie far higher. Over 8 eV ε₁ often grazes zero, so the plasmon can be many eV wide, and another zero could have counted. Its energy hasn't been tested against measurement."], "values": {"unscreened_plasma_energy_of_free_electrons_eV": 2.87, "least_unscreened_plasma_energy_over_polarisations_eV": 2.54, "polarisation_of_plasmon_and_onset": "along a", "lowest_plasmon_eV": 12.88, "interband_onset_eV": null, "reflectance_percent": {"450 nm": 60, "550 nm": 56, "633 nm": 55, "650 nm": 55}, "permittivity_at_633_nm": {"ε1": 4.1, "ε2": 27}, "interband_ε2": {"0.5 eV": 37, "0.75 eV": 37, "1 eV": 28, "1.25 eV": 27, "1.5 eV": 27, "2 eV": 27, "3 eV": 16, "5 eV": 6.0}, "colour_CIELAB": {"L*": 80, "a*": 0, "b*": -4, "C*": 4}, "sunlight_absorbed_by_an_opaque_piece_percent": 43, "daylight_through_a_10_nm_film_percent": 17, "width_of_hyperbolic_range_eV": 0.0, "absorption_of_a_small_sphere_in_water_um2_per_um3": {"400 to 700 nm": 11, "700 to 1350 nm": 4.4}, "mean_interband_ε2_from_800_to_2500_nm": 31}, "structure": {"cell": {"a": 4.484, "b": 18.207, "c": 8.839}, "sites": [["Sr", "4a", 0, 0, 0], ["Sr", "4c", 0, 0.2042, 0.25], ["Ga", "4c", 0, 0.4287, 0.25], ["Ga", "8f", 0, 0.1791, 0.6097], ["Ga", "8f", 0, 0.3578, 0.5052], ["Ge", "4c", 0, 0.5687, 0.25]], "relaxed_in": "r²SCAN", "starting_structure": "a calculated one from the Alexandria database"}, "ground_state": {"method": "r²SCAN", "program": "dft", "energy_above_hull_meV_per_atom": 52, "magnetic_order": "none"}, "notes_on_the_results": {"notes": ["The free electrons' plasma energy is 2.87 eV (3.4 along a, 2.5 along b and 2.6 along c). The plasmon is given for light polarised along a, where the crystal conducts best. That polarisation's ε₁ first rises through zero at 0.99 eV, but with an ε₂ of 20 that is too damped to count as a plasmon. The lowest zero that is sharp, or has little loss, is the plasmon at 12.88 eV.", "For light polarised along a, the ε₂ of the transitions between bands is already over 1 at 0.3 eV, the lowest energy that is looked at, so no onset is given. A clear window, in which it stays under 1 just above the plasmon, is looked for only where the plasmon lies under 5 eV.", "At 633 nm, by axis, ε is 6.1 + 19i along a, 2.1 + 24i along b and 4.1 + 37i along c. Depending on the polarisation, it reflects 49% along a, 56% along b and 62% along c, a contrast of 13 points.", "The absorption of a small sphere of it in water has no strong, clear peak between 0.5 and 5 eV, but rises to 79 μm² per μm³ by 5 eV. The sphere's plasmon needs ε₁ near −3.5 and a small ε₂.", "From 0.38 eV to 0.98 eV, ε₁ is negative for one polarisation and positive for another, and that is the widest of several such stretches. But to count as hyperbolic it has to be larger in size than ε₂ in both, and no such range is 0.05 eV wide. Within that stretch it comes nearest at 0.52 eV, where ε is −31 + 47i along a, 16 + 48i along b and 22 + 35i along c."]}, "run_times": {"this_property": ["r²SCAN single point with independent-particle optics (16 atoms, 200 k-points, 100-point k-mesh for the optics, 222 bands, k·p interpolation between the k-points): 59 s on 16 vCPUs (AMD EPYC)."]}}